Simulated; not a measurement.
{"formula": "SbI3", "space_group": "R-3", "property": "relaxed structure and ground state", "method": {"name": "PBE", "program": "VASP 6.6.1", "in_general": "The crystal is relaxed with density functional theory in VASP, a plane-wave PAW code, using PBE, a GGA functional, with spin. DFT starts from a learned potential's guess (PET-MAD or PET-OMat) where that lies near the starting structure, and from the starting structure too where the guess goes far. A few collinear magnetic orders are tried wherever a moment survives, and the relaxation keeps the starting symmetry unless such an order lowers it. All this is at 0 K, for perfectly ordered crystals, without zero-point energy, spin–orbit coupling, a Hubbard U or long-range dispersion forces. VASP gives the energies, forces and stresses, and our own optimiser moves the atoms and the cell, with the stress corrected for the finite cutoff.", "caveats": ["Spin–orbit coupling, which is left out, may narrow this gap. In our tests on 207 iodides, pooled over methods from PBE and r²SCAN to hybrids and G₀W₀, it took 0.2 eV off the gap in the median, and up to 0.5."]}, "structure": {"cell": {"a": 7.674, "c": 23.209}, "sites": [["Sb", "6c", 0, 0, 0.1671], ["I", "18f", 0.0207, 0.3343, 0.9104]], "relaxed_in": "PBE", "starting_structure": "a measured one from the Crystallography Open Database", "before_relaxation": {"space_group": "R-3", "cell": {"a": 7.48, "c": 20.9}, "sites": [["Sb", "6c", 0, 0, 0.182], ["I", "18f", 0.002, 0.3415, 0.9195]]}}, "values": {"volume_Å3_per_atom": 49.32, "density_g_per_cm3": 4.23, "formation_energy_eV_per_atom": -0.358, "band_gap_eV": 2.14, "least_direct_gap_eV": 2.22, "magnetic_order": "none"}, "measured": ["Measured at an unlisted temperature: a = 7.480 Å and c = 20.900 Å (Zeitschrift für Kristallographie 123, 67, 1966; COD 8104286). The relaxed volume is 16.9% larger. In the measured cell, the relaxed fractional coordinates put every atom within 0.32 Å of its measured place."], "notes_on_the_results": {"notes": ["Relaxed SbI₃: space group R-3, 8 atoms in the primitive cell, 49.32 Å³ per atom, 4.23 g/cm³", "Neighbours: Sb has 6 I (3 at 3.05 and 3 at 3.07 Å) [SbI₆ octahedron, angles 87 to 94°]. I has 2 Sb at 3.05 and 3.07 Å (93° apart).", "The strongest bonds, judged by their lengths, form layers, and the shortest contact between those is I–I at 4.85 Å.", "DFT ends in this structure both from the starting structure and from a learned potential's guess.", "Formation energy: −0.358 eV per atom, from rhombohedral Sb (space group R-3m) and solid I₂ (space group Cmce).", "Magnetism: no moments survive from a start with parallel spins.", "Band gap (PBE): 2.14 eV, indirect, from a point near k = (0.16, 0.06, 1.37) to the zone-boundary point k = (0, 0, 1.5). At their nearest, the two edges' k-points lie 0.19 Å⁻¹ apart. The least direct gap is 2.22 eV, at the zone-boundary point k = (0, 0, 1.5). Spin–orbit coupling, which is left out, may narrow this gap. In our tests on 207 iodides, pooled over methods from PBE and r²SCAN to hybrids and G₀W₀, it took 0.2 eV off the gap in the median, and up to 0.5. Here k is in the reciprocal axes of the conventional cell."]}, "run_times": {"this_calculation": ["VASP, PBE single point, 2 runs (8 atoms, 16 k-points, spin-polarised, light settings): 11 to 19 s each on 16 vCPUs.", "The learned potential PET-OMat, finite-difference Hessian to precondition DFT's relaxation, 5 runs (8 atoms): 12 to 14 s each on 4 vCPUs (AMD EPYC), summing to 66 s.", "VASP, PBE relaxation, 5 runs (8 atoms): from 71 s (16 k-points, 3 steps) to 3.4 min (4×4×4 k-mesh, 5 steps) on 16 vCPUs (AMD EPYC), summing to 9.3 min.", "VASP, PBE single point with band energies (8 atoms, 25 k-points, bands at 84 k-points): 2.2 min on 16 vCPUs (Intel Xeon).", "Together these used 3.3 vCPU-hours."]}}